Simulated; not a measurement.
{"formula": "FeS2", "space_group": "Pa-3", "property": "sound speeds, the Debye temperature, and rough estimates of the thermal conductivity", "method": {"name": "Christoffel's equation for sound, starting from the crystal as relaxed in r²SCAN+rVV10", "program": "dft", "run_in": "r²SCAN+rVV10", "by_quantity": ["Debye temperature, longitudinal speed of sound, transverse speed of sound: r²SCAN+rVV10, from the elastic constants"], "in_general": "The elastic constants, from strained cells in the ground state's own method, give the speeds and the Debye temperature. Cahill's model gives the conductivity of a glass, and Slack's formula a rough one for the crystal, with no scattering calculated and the anharmonicity guessed from Poisson's ratio. In our test on 51 measured crystals, with r²SCAN's elastic constants, Slack's was typically off by a factor of 2.6, either way. The ground state's own program gives the stresses. Our own scripts fit the elastic constants to them, and apply the published formulas."}, "values": {"longitudinal_sound_speed_of_a_polycrystal_in_km/s": 8.4, "shear_sound_speed_of_a_polycrystal_in_km/s": 5.4, "Debye_mean_of_the_sound_speeds_in_km/s": 5.9, "highest_sound_speed_in_any_direction_in_km/s": 9.09, "lowest_sound_speed_in_any_direction_in_km/s": 4.93, "acoustic_impedance_of_a_polycrystal_in_MRayl": 42.9, "Debye_temperature_from_the_elastic_constants_in_K": 747, "least_lattice_thermal_conductivity_at_300_K_by_Cahill's_model_in_W/(m_K)": 1.42, "lattice_thermal_conductivity_at_300_K_by_Slack's_formula_in_W/(m_K)": 68.4}, "structure": {"cell": {"a": 5.386}, "sites": [["Fe", "4a", 0, 0, 0], ["S", "8c", 0.3847, 0.3847, 0.3847]], "relaxed_in": "r²SCAN+rVV10", "starting_structure": "a measured one from the Crystallography Open Database"}, "notes_on_the_results": {"notes": ["Sound, from the elastic constants by the DFT code's r²SCAN+rVV10: in a polycrystal 8.40 km/s lengthwise and 5.40 in shear, from a bulk modulus of 162 GPa, a shear modulus of 149 GPa and a density of 5.10 g/cm³. Its acoustic impedance is 42.9 MRayl.", "The three waves' speeds in km/s are 9.09, 4.93 and 4.93 along a. Over all directions they range from 4.93 to 9.09.", "Debye temperature: 747 K, from a mean speed of 5.90 km/s, which is over the single crystal's directions and weights the slowest waves most.", "Cahill's model gives 1.42 W/(m K) at 300 K for the conductivity that its lattice would have as a glass, which is roughly the least that it could have.", "Slack's formula gives 68 W/(m K) at 300 K, for 12 atoms in the primitive cell and a Grüneisen parameter of 1.11, which is only guessed from Poisson's ratio, 0.15. No scattering of phonons was calculated."]}, "run_times": {"this_calculation": ["r²SCAN+rVV10 relaxation in a fixed cell for the elastic constants, 2 runs (12 atoms, 432 k-points, 3 steps): 2.4 min each on 16 vCPUs (Intel Xeon)."]}}